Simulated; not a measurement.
{"formula": "Rb3Sr2PaTe6", "space_group": "C2/m", "property": "refractive index and optical absorption", "method": {"name": "r²SCAN with spin–orbit coupling, by independent particles, with the shift that would give HSE06's gap without the coupling, and without excitons, local fields or phonons", "program": "dft", "known_error": "In our tests it missed 15 measured gaps of compounds of Tl, Pb or Bi by 0.4 eV on average, mostly too low, and eight refractive indices were 4% too high."}, "notes": ["Each transition is smeared by 0.1 eV, which limits how well an onset is placed.", "r²SCAN misplaces the f levels of Pa, so the transitions from or to them are unreliable.", "The remaining notes are on the crystal's structure and ground state.", "Few compounds of Pa have been made, so a missing competing phase is likelier than usual.", "The gap in r²SCAN+rVV10 is typically 20 to 30% too narrow, by our tests.", "With spin–orbit coupling a gap in r²SCAN+rVV10 is usually too narrow, so it needn't be nearer the real one than the gap without."], "structure": {"cell": {"a": 8.136, "b": 14.066, "c": 8.801, "beta": 107.92}, "sites": [["Rb", "2a", 0, 0, 0], ["Rb", "4g", 0, 0.3247, 0], ["Sr", "4h", 0, 0.1655, 0.5], ["Pa", "2d", 0, 0.5, 0.5], ["Te", "4i", 0.2661, 0, 0.7102], ["Te", "8j", 0.222, 0.3467, 0.7069]], "relaxed_in": "r²SCAN+rVV10", "starting_structure": "a calculated one from the Alexandria database"}, "values": {"refractive_index_at_long_wavelengths": 2.29, "electronic_permittivity": 5.24, "refractive_index_at_589_nm": 2.61, "refractive_index_at_589_nm_by_polarisation": {"perpendicular to the ab plane": 2.49, "along b": 2.66, "along a": 2.66}, "birefringence_at_long_wavelengths": 0.077, "birefringence_at_589_nm": 0.17, "abbe_number": null, "onset_of_direct_absorption_at_1_per_μm_eV": 2.16, "onset_above_band_gap_eV": 0.02, "onset_of_direct_absorption_at_10_per_μm_eV": 2.5, "direct_absorption_at_589_nm_per_μm": 0, "efficiency_of_an_ideal_solar_cell_0.5_μm_thick_by_direct_absorption_percent": 18.5}, "ground_state": {"method": "r²SCAN+rVV10", "program": "dft", "energy_above_hull_meV_per_atom": 0, "magnetic_order": "none"}, "notes_on_the_results": {"notes": ["Every transition is moved up by 0.87 eV, which without the coupling would make the least direct gap 2.37 eV, as in HSE06. The coupling narrows r²SCAN's least direct gap by 0.22 eV, to 1.28 eV, which the shift makes 2.15 eV. It narrows r²SCAN's band gap by 0.23 eV, and the same change turns the 2.37 eV in HSE06 into 2.14 eV.", "The polarisations' onsets lie close together: their spread, from where one reaches 1 per μm to where all do, is 0.03 eV.", "Up to 9 eV, the mean ε₂, smoothed by 0.1 eV, has peaks of 3.3 at 3.1 eV, 5.3 at 4.5 eV, 4.6 at 5.5 eV and 6.7 at 7.4 eV.", "The mean index rises by 0.2395 from 656 to 486 nm, for an Abbe number of 6.7, which doesn't count, since the crystal absorbs at or near those wavelengths.", "Sunlight (AM1.5G) offers 11.6 mA/cm² above the band gap of 2.14 eV, of which a film 500 nm thick on a mirror, with no reflection at its front, absorbs 10.9. With only the radiative loss of a perfect absorber with that gap, a film's efficiency would be 18.5%.", "Without the coupling, by the same functional and shift, absorption would reach 1 per μm at 2.48 eV, which is 0.11 eV above its band gap of 2.37 eV; the spread between polarisations would be 0.09 eV; the index at 589 nm would be 2.54; a film's efficiency would be 13.1%."]}, "run_times": {"this_property": ["r²SCAN single point (12 atoms, 3×3×3 k-mesh): 16 s on 4 vCPUs (Intel Xeon).", "r²SCAN single point (12 atoms, 100 k-points): 13 s on 16 vCPUs (Intel Xeon).", "r²SCAN single point with band energies, 2 runs (12 atoms, 3×3×3 k-mesh): 12 s (bands at 60 k-points) and 13 s (bands at 76 k-points) on 16 vCPUs (AMD EPYC).", "HSE06 single point with band energies (12 atoms, 3×3×3 k-mesh, bands at 6 k-points): 2.3 min on 16 vCPUs (AMD EPYC).", "r²SCAN+SOC single point with band energies (12 atoms, 3×3×3 k-mesh, with a search for the band edges over many further k-points): 27 s on 16 vCPUs (Intel Xeon).", "r²SCAN+SOC single point with independent-particle optics (12 atoms, 63 k-points, 504-point k-mesh for the optics, 204 empty bands): 31 min on 32 vCPUs (Intel Xeon).", "r²SCAN single point with independent-particle optics (12 atoms, 63 k-points, 504-point k-mesh for the optics, 180 bands): 1.7 min on 16 vCPUs (Intel Xeon).", "r²SCAN single point with independent-particle optics (12 atoms, 32 k-points, 16-point k-mesh for the optics, 180 bands, k·p interpolation between the k-points): 3.5 min on 4 vCPUs (Intel Xeon).", "Together these used 18 vCPU-hours."]}}